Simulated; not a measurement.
{"series": "dissociative adsorption, as the site's atoms change (reaction: Si₂H₆(g) → Si₂H₅* + H*; crystal: Ge; face: (001)-2×1; cover of the other sites: none; site: the two atoms of one dimer)", "what_changes": "the site's atoms", "about": "These values are gathered from the members' own records, and the series may have further members that aren't given here. A pair of members is compared in the methods that have both. The methods disagree on it if two put it in opposite orders, each by more than any stated margin, and it's otherwise too close to tell if one is within that margin. Signs are counted likewise. A percentage is null where the mean size is within the margin. Agreement between methods doesn't show that they're right.", "quantities": [{"quantity": "the barrier from the lowest earlier minimum on the surface to the saddle, in eV", "methods_and_checks": ["Plane-wave PAW DFT on slabs in the DFT code, with no zero-point terms. A learned potential proposed the structures, r²SCAN+rVV10 converged them, and any other method is a single point on those. This sort of step missed our check against measurements. Against 3 measured activation energies of hydrides' and HCl's sticking on Si(001) and Ge(001), with zero-point terms added and the lowest of our mechanisms for each, r²SCAN+rVV10 was off by 0.33 eV on average (98% of their mean size), and too low in each. On the same structures the error was 0.26 eV (77%) in HSE06-D3(BJ), 0.21 eV (62%) in rev-vdW-DF2, 0.19 eV (57%) in RPBE. An apparent activation energy of sticking is only a rough measure of the saddle's energy from the gas. RPBE has no dispersion term, so can put a state that dispersion binds, as it does a large adsorbed molecule, far too high. The methods' agreement is therefore also counted without it."], "members": [{"member": "at the two atoms of one dimer (bare Ge and bare B)", "note": "Its own record lists a doubt.", "r²SCAN+rVV10": 0.23, "HSE06-D3(BJ)": 0.21, "rev-vdW-DF2": 0.19, "RPBE": 0.04}, {"member": "at the two atoms of one dimer (bare Ge and bare Ga)", "note": "Its own record lists a doubt. Its reaction energy is for the product in which Si₂H₅ goes to the Ga atom and H to the Ge atom, and its other values are for a path on which Si₂H₅ goes to the Ge atom and H to the Ga atom.", "r²SCAN+rVV10": 0.68, "HSE06-D3(BJ)": 0.73, "rev-vdW-DF2": 0.72, "RPBE": 0.6}, {"member": "at the two atoms of one dimer (bare Ge and bare Ge)", "r²SCAN+rVV10": 0.49, "HSE06-D3(BJ)": 0.63, "rev-vdW-DF2": 0.57, "RPBE": 0.33}, {"member": "at the two atoms of one dimer (bare Ge and bare P)", "r²SCAN+rVV10": 0.42, "HSE06-D3(BJ)": 0.42, "rev-vdW-DF2": 0.43, "RPBE": 0.48}, {"member": "at the two atoms of one dimer (bare Ge and bare Si)", "r²SCAN+rVV10": 0.3, "HSE06-D3(BJ)": 0.39, "rev-vdW-DF2": 0.4, "RPBE": 0.24}, {"member": "at the two atoms of one dimer (bare Ge and bare Sn)", "note": "Its value was withheld."}], "agreement": {"margin": 0.03, "all methods but RPBE": {"on_each_member's_sign": {"agree": 5, "disagree": 0}, "on_each_pair's_order": {"agree": 9, "disagree": 0, "too_close_to_tell": 1}}, "all methods": {"on_each_member's_sign": {"agree": 5, "disagree": 0}, "on_each_pair's_order": {"agree": 8, "disagree": 1, "too_close_to_tell": 1}}, "HSE06-D3(BJ) against r²SCAN+rVV10": {"on_each_member's_sign": {"agree": 5, "disagree": 0}, "on_each_pair's_order": {"agree": 9, "disagree": 0, "too_close_to_tell": 1}, "mean_difference": 0.052, "mean_absolute_difference_as_percent_of_the_mean_size": 14.2, "mean_absolute_difference_in_changes_between_members_as_percent_of_their_mean_size": 37.6}, "rev-vdW-DF2 against r²SCAN+rVV10": {"on_each_member's_sign": {"agree": 5, "disagree": 0}, "on_each_pair's_order": {"agree": 9, "disagree": 0, "too_close_to_tell": 1}, "mean_difference": 0.038, "mean_absolute_difference_as_percent_of_the_mean_size": 12.7, "mean_absolute_difference_in_changes_between_members_as_percent_of_their_mean_size": 32.1}, "RPBE against r²SCAN+rVV10": {"on_each_member's_sign": {"agree": 5, "disagree": 0}, "on_each_pair's_order": {"agree": 9, "disagree": 1}, "mean_difference": -0.086, "mean_absolute_difference_as_percent_of_the_mean_size": 25.9, "mean_absolute_difference_in_changes_between_members_as_percent_of_their_mean_size": 55.0}}}, {"quantity": "the largest rise on the whole way from the reactants to the products, any desorption included, in eV", "methods_and_checks": ["Plane-wave PAW DFT on slabs in the DFT code, with no zero-point terms. A learned potential proposed the structures, r²SCAN+rVV10 converged them, and any other method is a single point on those. This sort of step missed our check against measurements. Against 3 measured activation energies of hydrides' and HCl's sticking on Si(001) and Ge(001), with zero-point terms added and the lowest of our mechanisms for each, r²SCAN+rVV10 was off by 0.33 eV on average (98% of their mean size), and too low in each. On the same structures the error was 0.26 eV (77%) in HSE06-D3(BJ), 0.21 eV (62%) in rev-vdW-DF2, 0.19 eV (57%) in RPBE. An apparent activation energy of sticking is only a rough measure of the saddle's energy from the gas. RPBE has no dispersion term, so can put a state that dispersion binds, as it does a large adsorbed molecule, far too high. The methods' agreement is therefore also counted without it."], "members": [{"member": "at the two atoms of one dimer (bare Ge and bare B)", "note": "Its own record lists a doubt.", "r²SCAN+rVV10": 0.23, "HSE06-D3(BJ)": 0.21, "rev-vdW-DF2": 0.19, "RPBE": 0.45}, {"member": "at the two atoms of one dimer (bare Ge and bare Ga)", "note": "Its own record lists a doubt. Its reaction energy is for the product in which Si₂H₅ goes to the Ga atom and H to the Ge atom, and its other values are for a path on which Si₂H₅ goes to the Ge atom and H to the Ga atom.", "r²SCAN+rVV10": 0.68, "HSE06-D3(BJ)": 0.73, "rev-vdW-DF2": 0.72, "RPBE": 0.86}, {"member": "at the two atoms of one dimer (bare Ge and bare Ge)", "r²SCAN+rVV10": 0.49, "HSE06-D3(BJ)": 0.63, "rev-vdW-DF2": 0.57, "RPBE": 0.72}, {"member": "at the two atoms of one dimer (bare Ge and bare P)", "r²SCAN+rVV10": 0.42, "HSE06-D3(BJ)": 0.42, "rev-vdW-DF2": 0.43, "RPBE": 0.59}, {"member": "at the two atoms of one dimer (bare Ge and bare Si)", "r²SCAN+rVV10": 0.3, "HSE06-D3(BJ)": 0.39, "rev-vdW-DF2": 0.4, "RPBE": 0.48}, {"member": "at the two atoms of one dimer (bare Ge and bare Sn)", "note": "Its value was withheld."}], "agreement": {"margin": 0.03, "all methods but RPBE": {"on_each_member's_sign": {"agree": 5, "disagree": 0}, "on_each_pair's_order": {"agree": 9, "disagree": 0, "too_close_to_tell": 1}}, "all methods": {"on_each_member's_sign": {"agree": 5, "disagree": 0}, "on_each_pair's_order": {"agree": 8, "disagree": 0, "too_close_to_tell": 2}}, "HSE06-D3(BJ) against r²SCAN+rVV10": {"on_each_member's_sign": {"agree": 5, "disagree": 0}, "on_each_pair's_order": {"agree": 9, "disagree": 0, "too_close_to_tell": 1}, "mean_difference": 0.052, "mean_absolute_difference_as_percent_of_the_mean_size": 14.2, "mean_absolute_difference_in_changes_between_members_as_percent_of_their_mean_size": 37.6}, "rev-vdW-DF2 against r²SCAN+rVV10": {"on_each_member's_sign": {"agree": 5, "disagree": 0}, "on_each_pair's_order": {"agree": 9, "disagree": 0, "too_close_to_tell": 1}, "mean_difference": 0.038, "mean_absolute_difference_as_percent_of_the_mean_size": 12.7, "mean_absolute_difference_in_changes_between_members_as_percent_of_their_mean_size": 32.1}, "RPBE against r²SCAN+rVV10": {"on_each_member's_sign": {"agree": 5, "disagree": 0}, "on_each_pair's_order": {"agree": 9, "disagree": 0, "too_close_to_tell": 1}, "mean_difference": 0.196, "mean_absolute_difference_as_percent_of_the_mean_size": 46.2, "mean_absolute_difference_in_changes_between_members_as_percent_of_their_mean_size": 14.7}}}, {"quantity": "the saddle's energy from the gas, in eV", "methods_and_checks": ["Plane-wave PAW DFT on slabs in the DFT code, with no zero-point terms. A learned potential proposed the structures, r²SCAN+rVV10 converged them, and any other method is a single point on those. This sort of step missed our check against measurements. Against 3 measured activation energies of hydrides' and HCl's sticking on Si(001) and Ge(001), with zero-point terms added and the lowest of our mechanisms for each, r²SCAN+rVV10 was off by 0.33 eV on average (98% of their mean size), and too low in each. On the same structures the error was 0.26 eV (77%) in HSE06-D3(BJ), 0.21 eV (62%) in rev-vdW-DF2, 0.19 eV (57%) in RPBE. An apparent activation energy of sticking is only a rough measure of the saddle's energy from the gas. RPBE has no dispersion term, so can put a state that dispersion binds, as it does a large adsorbed molecule, far too high. The methods' agreement is therefore also counted without it."], "members": [{"member": "at the two atoms of one dimer (bare Ge and bare B)", "note": "Its own record lists a doubt.", "r²SCAN+rVV10": -0.3, "HSE06-D3(BJ)": -0.53, "rev-vdW-DF2": -0.22, "RPBE": 0.45}, {"member": "at the two atoms of one dimer (bare Ge and bare Ga)", "note": "Its own record lists a doubt. Its reaction energy is for the product in which Si₂H₅ goes to the Ga atom and H to the Ge atom, and its other values are for a path on which Si₂H₅ goes to the Ge atom and H to the Ga atom.", "r²SCAN+rVV10": 0.12, "HSE06-D3(BJ)": 0.0, "rev-vdW-DF2": 0.26, "RPBE": 0.86}, {"member": "at the two atoms of one dimer (bare Ge and bare Ge)", "r²SCAN+rVV10": -0.06, "HSE06-D3(BJ)": -0.13, "rev-vdW-DF2": 0.14, "RPBE": 0.72}, {"member": "at the two atoms of one dimer (bare Ge and bare P)", "note": "The program warned of one of its states in HSE06-D3(BJ).", "r²SCAN+rVV10": -0.1, "HSE06-D3(BJ)": -0.29, "rev-vdW-DF2": 0.0, "RPBE": 0.59}, {"member": "at the two atoms of one dimer (bare Ge and bare Si)", "r²SCAN+rVV10": -0.3, "HSE06-D3(BJ)": -0.38, "rev-vdW-DF2": -0.1, "RPBE": 0.48}, {"member": "at the two atoms of one dimer (bare Ge and bare Sn)", "note": "Its value was withheld."}], "agreement": {"margin": 0.03, "all methods but RPBE": {"on_each_member's_sign": {"agree": 2, "disagree": 1, "too_close_to_tell": 2}, "on_each_pair's_order": {"agree": 9, "disagree": 0, "too_close_to_tell": 1}}, "all methods": {"on_each_member's_sign": {"agree": 0, "disagree": 4, "too_close_to_tell": 1}, "on_each_pair's_order": {"agree": 9, "disagree": 0, "too_close_to_tell": 1}}, "HSE06-D3(BJ) against r²SCAN+rVV10": {"on_each_member's_sign": {"agree": 4, "disagree": 0, "too_close_to_tell": 1}, "on_each_pair's_order": {"agree": 9, "disagree": 0, "too_close_to_tell": 1}, "mean_difference": -0.138, "mean_absolute_difference_as_percent_of_the_mean_size": 78.4, "mean_absolute_difference_in_changes_between_members_as_percent_of_their_mean_size": 39.8}, "rev-vdW-DF2 against r²SCAN+rVV10": {"on_each_member's_sign": {"agree": 3, "disagree": 1, "too_close_to_tell": 1}, "on_each_pair's_order": {"agree": 9, "disagree": 0, "too_close_to_tell": 1}, "mean_difference": 0.144, "mean_absolute_difference_as_percent_of_the_mean_size": 81.8, "mean_absolute_difference_in_changes_between_members_as_percent_of_their_mean_size": 31.5}, "RPBE against r²SCAN+rVV10": {"on_each_member's_sign": {"agree": 1, "disagree": 4}, "on_each_pair's_order": {"agree": 9, "disagree": 0, "too_close_to_tell": 1}, "mean_difference": 0.748, "mean_absolute_difference_as_percent_of_the_mean_size": 425.0, "mean_absolute_difference_in_changes_between_members_as_percent_of_their_mean_size": 20.4}}}, {"quantity": "the adsorption energy, in eV", "methods_and_checks": ["Plane-wave PAW DFT on slabs in the DFT code, with no zero-point terms. A learned potential proposed the structures, r²SCAN+rVV10 converged them, and any other method is a single point on those. This sort of step missed our check against measurements. Against 3 measured activation energies of hydrides' and HCl's sticking on Si(001) and Ge(001), with zero-point terms added and the lowest of our mechanisms for each, r²SCAN+rVV10 was off by 0.33 eV on average (98% of their mean size), and too low in each. On the same structures the error was 0.26 eV (77%) in HSE06-D3(BJ), 0.21 eV (62%) in rev-vdW-DF2, 0.19 eV (57%) in RPBE. An apparent activation energy of sticking is only a rough measure of the saddle's energy from the gas. RPBE has no dispersion term, so can put a state that dispersion binds, as it does a large adsorbed molecule, far too high. The methods' agreement is therefore also counted without it."], "members": [{"member": "at the two atoms of one dimer (bare Ge and bare B)", "note": "Its own record lists a doubt.", "r²SCAN+rVV10": -0.53, "HSE06-D3(BJ)": -0.74, "rev-vdW-DF2": -0.41, "RPBE": 0.41}, {"member": "at the two atoms of one dimer (bare Ge and bare Ga)", "note": "Its own record lists a doubt. Its reaction energy is for the product in which Si₂H₅ goes to the Ga atom and H to the Ge atom, and its other values are for a path on which Si₂H₅ goes to the Ge atom and H to the Ga atom.", "r²SCAN+rVV10": -0.55, "HSE06-D3(BJ)": -0.74, "rev-vdW-DF2": -0.46, "RPBE": 0.26}, {"member": "at the two atoms of one dimer (bare Ge and bare Ge)", "r²SCAN+rVV10": -0.54, "HSE06-D3(BJ)": -0.75, "rev-vdW-DF2": -0.43, "RPBE": 0.39}, {"member": "at the two atoms of one dimer (bare Ge and bare P)", "note": "The program warned of one of its states in HSE06-D3(BJ).", "r²SCAN+rVV10": -0.52, "HSE06-D3(BJ)": -0.71, "rev-vdW-DF2": -0.43, "RPBE": 0.11}, {"member": "at the two atoms of one dimer (bare Ge and bare Si)", "r²SCAN+rVV10": -0.6, "HSE06-D3(BJ)": -0.77, "rev-vdW-DF2": -0.49, "RPBE": 0.24}, {"member": "at the two atoms of one dimer (bare Ge and bare Sn)", "note": "Its own record lists a doubt. Its reaction energy is for the product in which Si₂H₅ goes to the Sn atom and H to the Ge atom, and its other values are for a path on which Si₂H₅ goes to the Ge atom and H to the Sn atom.", "r²SCAN+rVV10": -0.59, "HSE06-D3(BJ)": -0.79, "rev-vdW-DF2": -0.42, "RPBE": 0.43}], "agreement": {"margin": 0.03, "all methods but RPBE": {"on_each_member's_sign": {"agree": 6, "disagree": 0}, "on_each_pair's_order": {"agree": 1, "disagree": 1, "too_close_to_tell": 13}}, "all methods": {"on_each_member's_sign": {"agree": 0, "disagree": 6}, "on_each_pair's_order": {"agree": 0, "disagree": 5, "too_close_to_tell": 10}}, "HSE06-D3(BJ) against r²SCAN+rVV10": {"on_each_member's_sign": {"agree": 6, "disagree": 0}, "on_each_pair's_order": {"agree": 5, "disagree": 0, "too_close_to_tell": 10}, "mean_difference": -0.195, "mean_absolute_difference_as_percent_of_the_mean_size": 35.1, "mean_absolute_difference_in_changes_between_members_as_percent_of_their_mean_size": 45.8}, "rev-vdW-DF2 against r²SCAN+rVV10": {"on_each_member's_sign": {"agree": 6, "disagree": 0}, "on_each_pair's_order": {"agree": 3, "disagree": 1, "too_close_to_tell": 11}, "mean_difference": 0.115, "mean_absolute_difference_as_percent_of_the_mean_size": 20.7, "mean_absolute_difference_in_changes_between_members_as_percent_of_their_mean_size": 83.1}, "RPBE against r²SCAN+rVV10": {"on_each_member's_sign": {"agree": 0, "disagree": 6}, "on_each_pair's_order": {"agree": 2, "disagree": 4, "too_close_to_tell": 9}, "mean_difference": 0.862, "mean_absolute_difference_as_percent_of_the_mean_size": 155.3, "mean_absolute_difference_in_changes_between_members_as_percent_of_their_mean_size": 411.9}}}, {"quantity": "the reaction energy, in eV", "methods_and_checks": ["Plane-wave PAW DFT on slabs in the DFT code, with no zero-point terms. A learned potential proposed the structures, r²SCAN+rVV10 converged them, and any other method is a single point on those. This sort of step missed our check against measurements. Against 3 measured activation energies of hydrides' and HCl's sticking on Si(001) and Ge(001), with zero-point terms added and the lowest of our mechanisms for each, r²SCAN+rVV10 was off by 0.33 eV on average (98% of their mean size), and too low in each. On the same structures the error was 0.26 eV (77%) in HSE06-D3(BJ), 0.21 eV (62%) in rev-vdW-DF2, 0.19 eV (57%) in RPBE. An apparent activation energy of sticking is only a rough measure of the saddle's energy from the gas. RPBE has no dispersion term, so can put a state that dispersion binds, as it does a large adsorbed molecule, far too high. The methods' agreement is therefore also counted without it."], "members": [{"member": "at the two atoms of one dimer (bare Ge and bare B)", "note": "Its own record lists a doubt.", "r²SCAN+rVV10": -1.88, "HSE06-D3(BJ)": -2.13, "rev-vdW-DF2": -1.62, "RPBE": -0.96}, {"member": "at the two atoms of one dimer (bare Ge and bare Ga)", "note": "Its own record lists a doubt. Its reaction energy is for the product in which Si₂H₅ goes to the Ga atom and H to the Ge atom, and its other values are for a path on which Si₂H₅ goes to the Ge atom and H to the Ga atom.", "r²SCAN+rVV10": -1.29, "HSE06-D3(BJ)": -1.45, "rev-vdW-DF2": -0.99, "RPBE": -0.37}, {"member": "at the two atoms of one dimer (bare Ge and bare Ge)", "r²SCAN+rVV10": -1.79, "HSE06-D3(BJ)": -1.95, "rev-vdW-DF2": -1.41, "RPBE": -0.78}, {"member": "at the two atoms of one dimer (bare Ge and bare P)", "note": "The program warned of one of its states in HSE06-D3(BJ).", "r²SCAN+rVV10": -1.5, "HSE06-D3(BJ)": -1.78, "rev-vdW-DF2": -1.28, "RPBE": -0.61}, {"member": "at the two atoms of one dimer (bare Ge and bare Si)", "r²SCAN+rVV10": -2.13, "HSE06-D3(BJ)": -2.28, "rev-vdW-DF2": -1.76, "RPBE": -1.12}, {"member": "at the two atoms of one dimer (bare Ge and bare Sn)", "note": "Its own record lists a doubt. Its reaction energy is for the product in which Si₂H₅ goes to the Sn atom and H to the Ge atom, and its other values are for a path on which Si₂H₅ goes to the Ge atom and H to the Sn atom.", "r²SCAN+rVV10": -1.49, "HSE06-D3(BJ)": -1.66, "rev-vdW-DF2": -1.11, "RPBE": -0.5}], "agreement": {"margin": 0.03, "all methods but RPBE": {"on_each_member's_sign": {"agree": 6, "disagree": 0}, "on_each_pair's_order": {"agree": 14, "disagree": 0, "too_close_to_tell": 1}}, "all methods": {"on_each_member's_sign": {"agree": 6, "disagree": 0}, "on_each_pair's_order": {"agree": 14, "disagree": 0, "too_close_to_tell": 1}}, "HSE06-D3(BJ) against r²SCAN+rVV10": {"on_each_member's_sign": {"agree": 6, "disagree": 0}, "on_each_pair's_order": {"agree": 14, "disagree": 0, "too_close_to_tell": 1}, "mean_difference": -0.195, "mean_absolute_difference_as_percent_of_the_mean_size": 11.6, "mean_absolute_difference_in_changes_between_members_as_percent_of_their_mean_size": 16.4}, "rev-vdW-DF2 against r²SCAN+rVV10": {"on_each_member's_sign": {"agree": 6, "disagree": 0}, "on_each_pair's_order": {"agree": 14, "disagree": 0, "too_close_to_tell": 1}, "mean_difference": 0.318, "mean_absolute_difference_as_percent_of_the_mean_size": 18.9, "mean_absolute_difference_in_changes_between_members_as_percent_of_their_mean_size": 21.7}, "RPBE against r²SCAN+rVV10": {"on_each_member's_sign": {"agree": 6, "disagree": 0}, "on_each_pair's_order": {"agree": 14, "disagree": 0, "too_close_to_tell": 1}, "mean_difference": 0.957, "mean_absolute_difference_as_percent_of_the_mean_size": 56.9, "mean_absolute_difference_in_changes_between_members_as_percent_of_their_mean_size": 16.6}}}]}